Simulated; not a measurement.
{"formula": "ZnGeAsP", "space_group": "Cc", "property": "point defect", "of": {"defect": "As vacancy"}, "method": {"name": "DD-RSH-CAM supercell at one k-point, with the atoms held where r²SCAN left them after a search in PBEsol, and corrected for its size", "program": "VASP 6.6.1, with our DFT code for the band gap and the permittivities, and pydefect 0.10.1 for the correction", "known_error": "Seven anion vacancies' levels were 0.2 eV from measured ones on average."}, "notes": ["Charges from +3 to −1 were calculated, in a supercell of 48 atoms whose images lie 10.3 Å apart. There, at one mean-value k-point, away from Γ, VASP relaxed twelve defect structures with PBEsol, and then, with r²SCAN, the best at each charge that the defect held. A relaxation stops, often at its first step in the second functional, once it is predicted to gain under 4 meV more in the first or 8 meV in the second, and that gain is counted. One that runs out of steps may have up to 50 meV left. The size correction (after Kumagai and Oba) uses a static permittivity of 13.3 to 13.7 by axis.", "The remaining notes are on the crystal's structure and ground state.", "The gap in r²SCAN is typically 20 to 30% too narrow, by our tests."], "caution": "Some of these results are doubtful; see the notes after them.", "values": {"host_band_gap_eV": 1.69, "stable_charges": null, "transition_levels": [{"charges": "+1/0", "above_valence_band_eV": null, "below_conduction_band_eV": null}, {"charges": "0/-1", "above_valence_band_eV": 0.64, "below_conduction_band_eV": 1.05}]}, "structure": {"cell": {"a": 7.87, "b": 7.863, "c": 6.72, "beta": 125.5}, "sites": [["Zn", "4a", 0, 0.1345, 0], ["Ge", "4a", 0.0136, 0.3798, 0.5001], ["As", "4a", 0.1341, 0.1245, 0.7501], ["P", "4a", 0.1317, 0.3781, 0.2505]], "relaxed_in": "r²SCAN", "starting_structure": "a calculated one from the Open Quantum Materials Database"}, "ground_state": {"method": "r²SCAN", "program": "our DFT code", "energy_above_hull_meV_per_atom": 3, "magnetic_order": "none"}, "notes_on_the_results": {"notes": ["VASP then ran DD-RSH-CAM on three of the defect's structures and on the perfect cell, with the atoms held. Those are the states that were stable in r²SCAN or might become so, and the hybrid hasn't tested any other charge. The valence-band top is the perfect cell's highest level, moved by r²SCAN's step from its k-point to the true top, and the gap of 1.7 eV is DD-RSH-CAM's by our DFT code. DD-RSH-CAM's share of exact exchange falls from 100% at short range to 8% at long range, which is the inverse of the crystal's electronic permittivity, and is half way between at 0.4 Å.", "A carrier is widely spread in the hybrid. In so small a cell its exchange with itself and the size correction then make its level too deep, so that isn't settled.", "As the Fermi level rises through the gap, the defect's charge seems to go from +1 to 0, then −1. (+1/0) isn't settled, and came out 0.31 eV above the valence-band top and 1.37 eV below the conduction-band bottom. (0/−1) lies 0.64 eV above the valence-band top and 1.05 eV below the conduction-band bottom.", "Counting from the valence-band top, the study from r²SCAN's energies, in HSE06's gap of 1.6 eV, has (0/−1) at 0.60 eV. That puts (0/−1) 1.01 eV below HSE06's conduction-band bottom.", "At a charge of +1, its 2 nearest Ge (at first 2.43 Å away) move about 0.2 Å inwards, and its 2 nearest Zn (at first 2.45 Å away) move about 0.35 Å outwards. At a charge of 0, with one unpaired electron and 54% of the atoms' spin on two Ge and one As, its 2 nearest Ge (at first 2.43 Å away) move about 0.3 Å inwards, and its 2 nearest Zn (at first 2.45 Å away) move about 0.3 Å outwards. At a charge of −1, its 2 nearest Ge (at first 2.43 Å away) move about 0.4 Å inwards, and its 2 nearest Zn (at first 2.45 Å away) move about 0.25 Å outwards.", "At a charge of +1 a carrier has a wide orbital, which in so small a cell gains up to 0.16 eV too much by exchange with itself, so it may be bound that much less.", "The study in r²SCAN has these doubts, which the hybrid hasn't tested. With the Fermi level at the valence-band top, P on As's site and a distant vacancy of P together cost 0.6 eV less, so there this vacancy may turn into such a pair."]}, "run_times": {"this_property": ["Our DFT code, r²SCAN DFPT permittivity and Born charges with their ground state (8 atoms, 128 k-points, 432-point k-mesh for the density and further k-points of its own for the field's response): 69 s on 16 vCPUs (AMD EPYC).", "Our DFT code, RPA@r²SCAN dielectric matrix at one q-point with its ground state (8 atoms, 4 k-points, 706 empty bands, 150 eV screening cutoff): 11 s on 16 vCPUs (AMD EPYC).", "Our DFT code, DD-RSH-CAM single point (8 atoms, 100 k-points): 56 s on 16 vCPUs (AMD EPYC).", "Our DFT code, DD-RSH-CAM's screened stand-in single point with band energies (8 atoms, 100 k-points, bands at 3 k-points): 81 s on 16 vCPUs (AMD EPYC).", "Our DFT code, r²SCAN single point (8 atoms, 60 k-points): 8 s on 4 vCPUs (AMD EPYC).", "Our DFT code, HSE06 single point with band energies (8 atoms, 100 k-points, bands at 3 k-points): 98 s on 16 vCPUs (AMD EPYC).", "Our DFT code, r²SCAN single point with band energies (8 atoms, 128 k-points, bands at 4 k-points): 13 s on 4 vCPUs (AMD EPYC).", "Our DFT code, r²SCAN DFPT Γ-point phonons, permittivity and Born charges with their ground state (8 atoms, 128 k-points, 432-point k-mesh for the density and further k-points of its own for the field's response): 1.7 min on 16 vCPUs (AMD EPYC).", "pydefect, finite-size charge corrections, 13 runs: 2 to 3 s each on 4 vCPUs, summing to 30 s.", "Its runs, timed or not, include those on the perfect crystal, and the semilocal search for the defect's structures."]}}